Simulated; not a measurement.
{"series": "ZrCp2Cl2* (Cp is cyclopentadienyl, C5H5), on the clean faces of conductors", "what_changes": "the face", "about": "These values are gathered from the members' own records, and the series may have further members that aren't given here. A pair of members is compared in the methods that have both. The methods disagree on it if two put it in opposite orders, each by more than any stated margin, and it's otherwise too close to tell if one is within that margin. Signs are counted likewise. A percentage is null where the mean size is within the margin. Agreement between methods doesn't show that they're right.", "quantities": [{"quantity": "the energy of ZrCp2Cl2(g) → ZrCp2Cl2*, in eV", "methods_and_checks": ["Plane-wave PAW DFT. rev-vdW-DF2 made the structures and vibrations, from starts that learned potentials proposed, and r²SCAN+rVV10, optB88-vdW and RPBE are single points on those structures. optB88-vdW is close kin to rev-vdW-DF2, so their agreement shows little, and RPBE has no dispersion, so it binds large fragments too weakly. A star marks what is adsorbed. Each fragment is alone in its cell on a clean face, where a film that grows is crowded and rough. Energies are electronic, with no zero-point energy unless they say so. Against 9 binding energies of H, O and small molecules on Ru, Rh and Ir, derived from measurements, the mean absolute error was 0.33 eV (29% of the mean size) in rev-vdW-DF2, 0.49 (43%) in r²SCAN+rVV10, 0.33 (29%) in optB88-vdW and 0.29 (25%) in RPBE. In rev-vdW-DF2, all of them were too strong. RPBE's error is mostly that of NH₃ and two alkanes, which it binds too weakly or not at all. In rev-vdW-DF2, 7 differences between them of over 0.2 eV (0.61 on average) were 25% off, and 100% had the right sign. So rev-vdW-DF2 missed our pass mark (0.2 eV and 25%, with differences under 50% off and 85% right in sign). Trends between faces are barely tested. No measured case had a halogen, a precursor or a large ligand, or was on Mo or a compound. In all 26 whole reactions that were checked against tabulated enthalpies (of metal halides, carbonyls and RuO₄), all four methods put the way from the gaseous precursor to the film too far uphill, by a mean 1.6 to 1.9 eV a molecule (47% to 57% of the mean size). Their spread doesn't show this error, and how it's shared among the steps is unknown."], "members": [{"member": "D0₂₃-ZrAl₃(110)", "rev-vdW-DF2": -0.99, "r²SCAN+rVV10": -1.04, "optB88-vdW": -1.1, "RPBE": -0.01}, {"member": "ZrSi₂(021)", "rev-vdW-DF2": -1.1, "r²SCAN+rVV10": -1.09, "optB88-vdW": -1.2, "RPBE": 0.76}], "agreement": {"margin": 0.05, "all methods but RPBE": {"on_each_member's_sign": {"agree": 2, "disagree": 0}, "on_each_pair's_order": {"agree": 0, "disagree": 0, "too_close_to_tell": 1}}, "all methods": {"on_each_member's_sign": {"agree": 0, "disagree": 1, "too_close_to_tell": 1}, "on_each_pair's_order": {"agree": 0, "disagree": 1}}, "r²SCAN+rVV10 against rev-vdW-DF2": {"on_each_member's_sign": {"agree": 2, "disagree": 0}, "on_each_pair's_order": {"agree": 0, "disagree": 0, "too_close_to_tell": 1}, "mean_difference": -0.02, "mean_absolute_difference_as_percent_of_the_mean_size": 2.9, "mean_absolute_difference_in_changes_between_members_as_percent_of_their_mean_size": 54.5}, "optB88-vdW against rev-vdW-DF2": {"on_each_member's_sign": {"agree": 2, "disagree": 0}, "on_each_pair's_order": {"agree": 1, "disagree": 0}, "mean_difference": -0.105, "mean_absolute_difference_as_percent_of_the_mean_size": 10.0, "mean_absolute_difference_in_changes_between_members_as_percent_of_their_mean_size": 9.1}, "RPBE against rev-vdW-DF2": {"on_each_member's_sign": {"agree": 0, "disagree": 1, "too_close_to_tell": 1}, "on_each_pair's_order": {"agree": 0, "disagree": 1}, "mean_difference": 1.42, "mean_absolute_difference_as_percent_of_the_mean_size": 135.9, "mean_absolute_difference_in_changes_between_members_as_percent_of_their_mean_size": 800.0}}}]}